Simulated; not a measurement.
{"property": "capture of carriers at a defect's level", "host": "4H-SiC", "formula": "SiC", "space_group": "P6_3mc", "defect": "Ga on a site of Si next to Sc on a site of Si", "symbol": "Ga_Si–Sc_Si", "level": "(0/-1)", "lies_on": "the hexagonal site of Si and the quasi-cubic site of Si", "series": ["Capture at the levels of Ga_Si–Sc_Si in 4H-SiC", "Capture at the (0/-1) level of Ga_Si in 4H-SiC, alone and with a neighbouring defect", "Capture at the (0/-1) level of Sc_Si in 4H-SiC, alone and with a neighbouring defect"], "method": "Every value is calculated by DFT, and not measured, in our plane-wave PAW DFT code. Each is under its method's name: the screened hybrid HSE06; DD-r²SCAN, which is r²SCAN with a share of 1/ε∞ = 0.151 of unscreened exact exchange; the middle-range hybrid HISS; or plain r²SCAN, whose gap is too narrow. The cell has 160 sites, on r²SCAN's lattice, with a shifted 2×2×2 k-mesh and smooth cutoffs centred on 390 eV (HSE06, DD-r²SCAN, HISS and r²SCAN). Each charge's start came from a search of many sites, shapes and spins in r²SCAN and HSE06, on an earlier build. HSE06 relaxed those starts. To find two states that a downhill path joins, one charge's structure is then given the other charge and relaxed. Each method relaxed both states at those spins, and followed each along the line through the minima, with closed shells kept unpolarised. Lower electronic states were searched for at both minima's structures, and not at the other points. The points take a looser SCF tolerance than the default, which moved a test's energy by under 0.2 meV. Where the carrier leaves its orbital on the defect, the difference of the two curves is extended as a straight line. Levels have Kumagai and Oba's correction (Phys. Rev. B 89, 195205), and count from that method's own band edges. The ions beyond the cell are added, as a second vibration that a point charge displaces, to the relaxation energies, Huang–Rhys factors, light, barriers and cross-sections. Cross-sections follow Alkauskas, Yan and Van de Walle (Phys. Rev. B 90, 075202), on each method's anharmonic curves. All take HSE06's electron–phonon coupling with the bands within 26 meV of the edge, uncorrected for the cell's charge, and a point charge's Sommerfeld factor at HSE06's harmonic mean mass. That analysis is by our own code. There is no spin–orbit coupling, dispersion term, vibrational entropy or narrowing of the gap by vibrations.", "lab_check": {"result": "This kind missed most of the marks that were set before it was compared with measurements. Only its levels passed. The figures are HSE06's, mostly for Si, Ge and GaN, and no gate oxide or silicon nitride was checked.", "levels": "Passed in HSE06 and DD-r²SCAN, and missed in the other two. 55 of 57 were found, and missed by 0.13 eV on average (10% of the gap), and by up to 0.67. DD-r²SCAN's missed by 0.13, HISS's by 0.18 and r²SCAN's by 0.28. Differences within a host missed by 0.14 eV, which is 90% of their mean size, though those over 0.2 eV had the right sign in 93% of pairs. The only three in oxides (Ga₂O₃ and ZnO) were all about 0.4 eV too shallow (34 to 71% of their depth). HSE06's gaps of GaN and AlN are 8% too narrow, and the other hybrids' 5 to 16% too wide. Oxides' gaps may be further off.", "relaxation_energies": "Missed. 20 were too large by 0.17 eV on average (53% of the measured mean), as an offset and not a factor, and the other hybrids' were larger still. In GaN about 0.07 eV of that comes from how the measured ones are defined. Changes within a host were good to 28%, and those over 0.1 eV had the right sign in 96% of pairs. Ten phonon energies were 37% too low, largely as they leave out the ions beyond the cell.", "light": "Missed. All 16 energies were too low, by 0.45 eV on average (17%; DD-r²SCAN's missed by 12% and HISS's by 11%) and by up to 1.3 in ZnO, though changes over 0.2 eV within a host all had the right sign. Ten widths in GaN were within 11% on average, but their order was unreliable.", "cross_sections": "Missed badly. 30 of 44 got a value. The 16 that release under three times their relaxation energy were off by a median factor of 10, and by up to 10⁵. The other 14 were off by a median factor of about 6,000, and by up to 10¹⁰ or more, nearly all too low, as were all 7 at attractive centres.", "barriers": "Missed. The cross-sections' own had a value for only 11, which missed by 0.02 eV on average, or as much as their size. Of the 16 classical barriers on the curves, 8 were under 0.1 eV, and the rest were 0.12 to 2.3 eV. So a high barrier or a small cross-section here doesn't show that the real capture is slow."}, "known_error": "A random sample, of 69 levels of 25 defects, was repeated in HSE06 in a cell about twice as large, at one k-point. In gaps over 2 eV the levels moved by 0.3% of the gap on average, the relaxation energies by 1.5% of their mean and the barriers by 5% of theirs. In narrower gaps those were 1.3%, 7% and 27%, the last mostly in a few cases. Cross-sections typically moved under twofold, but at worst by over 10⁵ (in Ge). By the later, fuller set of those repeats, about one in nine distances between the minima, and one in seven Huang–Rhys factors, moved by 10% or more. Searching 26 crossings in all coordinates changed their barriers by about 20% of their mean, and lowered 5 by over 0.1 eV. In a small cell, VASP's HSE06 repeated 172 sums of the two relaxation energies to 0.3% of their mean in the wider gaps, and to 0.5% in the narrower. In one more it ended in another electronic state, and was 55% higher. A barrier that rests on an extended curve is rough. Searching 61 defects again, with three times the random moves, found a lower state at 7 of their 183 stable charges (4%).", "definitions": "Q is the mass-weighted distance along the straight line from the higher charge's minimum (x = 0) to the lower's (x = 1). A charge's relaxation energy is its energy at the other's structure above its own minimum. Its phonon energy is from the cell's curvature along Q about that minimum, and its Huang–Rhys factor counts the phonons in its relaxation. A barrier on the curves is the least classical energy at which the two states meet, with the carrier at its band's edge. Tunnelling or a crossing off the line can make a real activation energy far lower, and a repulsive centre's field adds to it. Marcus's is (released − λ)²/4λ, for the mean relaxation energy λ, where the two are within twofold. A capture is inverted if it releases more than the final charge's relaxation energy. Light's energies are vertical ones, between the level and that band's edge. They're given where they lie in the gap and both charges keep the carrier on the defect, and don't show that it glows. A width is at half height, for a Gaussian. It takes one vibration along the line for all those in the cell, and so is narrower than they would give wherever soft and stiff ones both take part. A cross-section is for direct capture by many phonons alone, into one final structure, and is the coefficient over √(3kT/m), with the density-of-states mass. It leaves out capture through excited or hydrogen-like states, other vibrations, Auger capture and light, so a real one can be far larger. The carrier is taken to be in its band, though many oxides trap holes by themselves. A host's atom between the sites, with an empty site beside it, has sometimes just swung aside by about 1 Å, with its bonds whole. A small v is a vacancy.", "notes_with_values_in_HSE06_unless_they_name_another_method": ["Some of these results are doubtful; see the notes after them."], "band_gap_eV": {"HSE06": 3.14, "DD-r²SCAN": 3.5, "HISS": 3.68, "r²SCAN": 2.61}, "level_above_valence_band_eV": {"HSE06": 0.34, "DD-r²SCAN": 0.49, "HISS": 0.56, "r²SCAN": 0.13}, "distance_between_the_minima_u½Å": {"HSE06": 1.06, "DD-r²SCAN": 1.06, "HISS": 1.09, "r²SCAN": 0.29}, "longest_move_of_an_atom_Å": {"HSE06": 0.14, "DD-r²SCAN": 0.14, "HISS": 0.14, "r²SCAN": 0.02}, "part_of_each_relaxation_energy_from_ions_beyond_the_cell_eV": 0.09, "states": [{"charge": 0, "net_spin_μB": 0, "structure_in_HSE06": "One Sc lies on a 4-fold site of Si, with 5 C at 2.09 to 2.90 Å. One Ga lies on a 4-fold site of Si, with 4 C at 1.97 to 2.01 Å. Those two atoms are 2.96 Å apart.", "relaxation_is_a_rough_one_from_an_extended_curve_in": "HSE06 and DD-r²SCAN", "relaxation_energy_eV": {"HSE06": 0.31, "DD-r²SCAN": 0.35, "HISS": 0.46, "r²SCAN": 0.11}, "phonon_energy_meV": {"HSE06": 45, "DD-r²SCAN": 48, "HISS": 53, "r²SCAN": 44}, "Huang_Rhys_factor": {"HSE06": 5.7, "DD-r²SCAN": 6.2, "HISS": 7.8, "r²SCAN": 1.2}}, {"charge": -1, "net_spin_μB": 1, "structure_in_HSE06": "One Sc lies on a 4-fold site of Si, with 4 C at 2.10 to 2.17 Å. One Ga lies on a 4-fold site of Si, with 4 C at 1.98 to 2.00 Å. Those two atoms are 2.98 Å apart.", "relaxation_energy_eV": {"HSE06": 0.4, "DD-r²SCAN": 0.43, "HISS": 0.51, "r²SCAN": 0.11}, "phonon_energy_meV": {"HSE06": 49, "DD-r²SCAN": 51, "HISS": 55, "r²SCAN": 51}, "Huang_Rhys_factor": {"HSE06": 7.0, "DD-r²SCAN": 7.4, "HISS": 8.4, "r²SCAN": 1.2}}], "electron_capture": {"reaction": "Ga_Si–Sc_Si(0) + e⁻ → Ga_Si–Sc_Si(-1)", "centre": "neutral", "energy_released_eV": {"HSE06": 2.8, "DD-r²SCAN": 3.01, "HISS": 3.13, "r²SCAN": 2.47}, "barrier_rests_on_an_extended_curve_in": "HSE06, DD-r²SCAN, HISS and r²SCAN", "barrier_on_the_curves_eV": {"HSE06": "over 2.5", "DD-r²SCAN": "over 2.5", "HISS": "over 2.5", "r²SCAN": "over 2.5"}, "Marcus's_barrier_eV": {"HSE06": "over 2.5", "DD-r²SCAN": "over 2.5", "HISS": "over 2.5", "r²SCAN": "over 2.5"}, "emitted_light_eV": {"HSE06": 2.41, "DD-r²SCAN": 2.58, "HISS": 2.62, "r²SCAN": 2.36}, "its_width_at_0_K_eV": {"HSE06": 0.38, "DD-r²SCAN": 0.39, "HISS": 0.43, "r²SCAN": 0.26}, "absorbed_light_that_frees_the_carrier_eV": {"HISS": 3.59, "r²SCAN": 2.58}, "doubts_on_the_cross_section": "In HSE06 the capture releases over three times its relaxation energy, where one vibration gives far too little, and other routes usually take over.", "direct_multiphonon_cross_section_at_300_K_cm²": {"HSE06": "under 1e-24", "DD-r²SCAN": "under 1e-24", "HISS": "under 1e-24", "r²SCAN": "under 1e-24"}, "in_HSE06": {"coupling_eV_per_u½Å": 0.013, "coupling_taken_at": "Ga_Si–Sc_Si(0)", "Sommerfeld_factor_at_300_K": 1.0}}, "hole_capture": {"reaction": "Ga_Si–Sc_Si(-1) + h⁺ → Ga_Si–Sc_Si(0)", "centre": "attractive", "energy_released_eV": {"HSE06": 0.34, "DD-r²SCAN": 0.49, "HISS": 0.56, "r²SCAN": 0.13}, "barrier_rests_on_an_extended_curve_in": "HSE06, DD-r²SCAN, HISS and r²SCAN", "barrier_on_the_curves_eV": {"HSE06": 0.0, "DD-r²SCAN": 0.02, "HISS": 0.01, "r²SCAN": 0.0}, "Marcus's_barrier_eV": {"HSE06": 0.0, "DD-r²SCAN": 0.01, "HISS": 0.0, "r²SCAN": 0.0}, "emitted_light_eV": {"HISS": 0.09}, "absorbed_light_that_frees_the_carrier_eV": {"HSE06": 0.73, "DD-r²SCAN": 0.92, "HISS": 1.06, "r²SCAN": 0.25}, "doubts_on_the_cross_section": "A value over 2.6e-14 cm² passes what s-wave scattering allows at 300 K, so it only shows that the capture is very fast.", "direct_multiphonon_cross_section_at_300_K_cm²": {"HSE06": 4.5e-13, "DD-r²SCAN": 3.2e-13, "HISS": 3.7e-13, "r²SCAN": 5.6e-14}, "its_range_among_the_hybrids_in_decades": 0.1, "in_HSE06": {"coupling_eV_per_u½Å": 0.078, "coupling_taken_at": "Ga_Si–Sc_Si(0)", "Sommerfeld_factor_at_300_K": 13.0, "coefficient_at_300_K_cm³_per_s": 4.1e-06, "cross_section_cm²": {"150 K": 9.2e-13, "450 K": 2.8e-13}, "its_activation_energy_near_300_K_eV": -0.03}}, "agreement_between_methods": {"the_level_lies": {"in the gap's lower half": "HSE06, DD-r²SCAN, HISS and r²SCAN"}, "the_lower_barrier_on_the_curves_is": {"the hole's": "HSE06, DD-r²SCAN, HISS and r²SCAN"}, "the_electron's_capture_is": {"inverted": "HSE06, DD-r²SCAN, HISS and r²SCAN"}, "the_hole's_capture_is": {"inverted": "HSE06, DD-r²SCAN, HISS and r²SCAN"}, "range_of_λ_among_the_hybrids_as_percent_of_its_mean": 31}, "atoms_in_HSE06": {"orbital_that_takes_the_carrier": "By Löwdin's projections at x = 0.5 and one k-point, which can make like atoms differ, it has 42% on C6 (mostly p), 11% on Sc1 (mostly d), 6% on C10 (mostly p) and 6% on C9 (mostly p), and 10% on the half of the atoms that is furthest from the defect.", "bonds_and_near_distances_that_change_most_Å_from_0_to_-1": ["C3–Sc1 2.895 → 2.966", "C6–Sc1 2.161 → 2.099", "Si1–C6 1.889 → 1.844", "C6–Si2 1.870 → 1.831", "C6–Si3 1.861 → 1.826", "C8–Si2 1.872 → 1.897"], "columns": "atom | place at x = 0, in Å from the defect's middle | move to x = 1, in Å | moments at x = 0 and 1, in μB | Bader charges likewise", "nearest_atoms": ["Sc1 | 0.79 -0.41 1.18 | -0.05 -0.03 0.05 | 0.01 0.13 | 1.79 1.79", "Ga1 | -0.79 0.41 -1.18 | 0.01 0.00 0.00 | 0.03 0.03 | 1.30 1.30", "C1 | -2.40 -0.55 -1.78 | 0.00 0.00 -0.01 | 0.02 0.02 | -2.62 -2.63", "C2 | -0.75 2.30 -1.78 | 0.00 0.00 -0.01 | 0.03 0.02 | -2.62 -2.63", "C3 | 0.89 -0.54 -1.71 | 0.00 0.00 -0.02 | -0.01 0.02 | -2.60 -2.61", "C4 | -1.05 0.56 0.80 | -0.02 0.02 -0.01 | 0.43 0.45 | -2.11 -2.13", "C5 | 0.78 -2.45 0.72 | 0.01 -0.03 -0.01 | 0.00 0.01 | -2.72 -2.75", "C6 | 2.64 0.57 0.67 | -0.12 -0.06 0.03 | -0.42 0.01 | -2.36 -2.75", "C7 | 0.78 -0.47 3.36 | -0.01 -0.01 0.04 | 0.00 0.00 | -2.74 -2.76", "Si1 | 2.40 0.42 -1.20 | -0.01 -0.01 0.06 | -0.04 0.00 | 2.86 2.88", "Si2 | 2.35 2.26 1.43 | 0.02 -0.06 -0.04 | -0.03 0.00 | 2.86 2.87", "Si3 | 3.94 -0.52 1.43 | -0.05 0.04 -0.04 | -0.03 0.00 | 2.86 2.87", "C8 | 2.33 2.19 3.30 | 0.00 0.00 -0.01 | 0.00 0.00 | -2.87 -2.86", "C9 | 3.89 3.10 0.78 | 0.00 0.01 0.01 | -0.05 0.00 | -2.81 -2.86", "C10 | 5.45 0.41 0.78 | 0.01 -0.01 0.01 | -0.06 0.00 | -2.81 -2.86"]}, "curves_in_HSE06": {"columns": "x | Q in u½Å | the cell's energy in eV above its own minimum, of Ga_Si–Sc_Si(0) | of Ga_Si–Sc_Si(-1). Brackets mark a point that the curve leaves out, as one charge's electrons are changing their state there or before it, and a dash one that wasn't obtained.", "points": ["-2.98 | -3.14 | 2.583 | (3.481)", "-2.17 | -2.29 | 1.394 | (2.207)", "-1.43 | -1.51 | 0.605 | (1.353)", "-0.73 | -0.77 | 0.155 | (0.813)", "0.00 | 0.00 | 0.000 | 0.309", "0.25 | 0.26 | 0.017 | 0.177", "0.50 | 0.53 | 0.063 | 0.079", "0.75 | 0.79 | 0.130 | 0.020", "1.00 | 1.06 | (0.196) | 0.000", "1.66 | 1.75 | (0.342) | 0.144", "2.35 | 2.48 | – | 0.603", "3.05 | 3.22 | – | 1.401", "3.79 | 4.00 | – | 2.600"]}, "host_crystal": {"primitive_cell_Å": ["3.0779 0.0000 0.0000", "-1.5390 2.6655 0.0000", "0.0000 0.0000 10.0772"], "supercell_matrix": [[0, 4, 0], [2, -1, -1], [-5, -2, 0]], "nearest_image_Å": 12.3, "means_over_directions_in_r²SCAN": {"optical_permittivity": 6.64, "static_permittivity": 10.0, "mean_longitudinal_optical_phonon_meV": 121}, "masses_of_one_band_and_valley_in_HSE06": {"electron": {"density_of_states": 0.35, "harmonic_mean": 0.34}, "hole": {"density_of_states": 1.6, "harmonic_mean": 0.68}}}, "notes_on_the_results": {"notes_with_values_in_HSE06_unless_they_name_another_method": ["In the search for starts Ga_Si–Sc_Si(0) had another spin within 0.1 eV, so its spin is undecided.", "In r²SCAN the search's lowest Ga_Si–Sc_Si(0) had a net spin of 2 μB, but that method's values here are at HSE06's spin.", "Ga_Si–Sc_Si(0) has opposed moments, and may be a broken-symmetry stand-in for its true spin state.", "When the lowest Ga_Si–Sc_Si(-1) was given a hole, it relaxed to a state 0.21 eV above the lowest Ga_Si–Sc_Si(0).", "In HSE06, DD-r²SCAN and HISS Ga_Si–Sc_Si(-1) changes its electronic state on the way to the conduction band, probably as its remaining hole hops to the carrier's atom. Its curve is extended from before that change."]}, "run_times": ["HSE06 relaxation and search for lower electronic states in our DFT code, 4 runs (160 atoms): 25 to 156 s each on one H100.", "HSE06 in our DFT code: both charges' relaxations, the points of both curves, and the searches for lower electronic states (160 atoms): 222 s on one H100.", "HSE06 relaxation of the perfect supercell, and band edges in the primitive cell, in our DFT code (160 atoms): 12 s on one H200.", "HSE06 electron–phonon couplings with the band edges in our DFT code (160 atoms): 137 s on one H100.", "DD-r²SCAN in our DFT code: both charges' relaxations, the points of both curves, and the searches for lower electronic states (160 atoms): 266 s on one H100.", "DD-r²SCAN relaxation of the perfect supercell, and band edges in the primitive cell, in our DFT code (160 atoms): 15 s on one H100.", "HISS in our DFT code: both charges' relaxations, the points of both curves, and the searches for lower electronic states (160 atoms): 286 s on one H100.", "HISS relaxation of the perfect supercell, and band edges in the primitive cell, in our DFT code (160 atoms): 33 s on one H200.", "r²SCAN in our DFT code: both charges' relaxations, the points of both curves, and the searches for lower electronic states (160 atoms): 844 s on 32 vCPUs (Intel Xeon 6975P-C).", "r²SCAN relaxation of the perfect supercell, and band edges in the primitive cell, in our DFT code (160 atoms): 17 s on 32 vCPUs (AMD EPYC)."]}